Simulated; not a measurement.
{"formula": "Mg5I2O12", "space_group": "P1", "property": "refractive index and optical absorption", "method": {"name": "r²SCAN by independent particles, moved to HSE06's gap, without excitons, local fields, phonons or spin–orbit coupling", "program": "dft", "known_error": "In our tests on 54 crystals with direct gaps over 1.2 eV, it missed the refractive index measured below the gap by 3% on average, while Abbe numbers were about a quarter too high, and absorption near the edge was often only half the measured."}, "notes": ["If p, d or f levels of I form a band edge, spin–orbit coupling mixes them, which can brighten a weak or forbidden transition, though not one that parity forbids, and can shrink the spread between polarisations.", "The remaining notes are on the crystal's structure and ground state.", "The gap in r²SCAN is typically 20 to 30% too narrow, by our tests."], "values": {"refractive_index_at_long_wavelengths": 1.8, "electronic_permittivity": 3.25, "refractive_index_at_589_nm": 1.83, "refractive_index_at_589_nm_by_polarisation": {"at 25° from b": 1.81, "at 25° from a": 1.83, "at 34° from c": 1.85}, "birefringence_at_long_wavelengths": 0.031, "birefringence_at_589_nm": 0.033, "abbe_number": 44, "onset_of_direct_absorption_at_1_per_μm_eV": 4.86, "onset_above_band_gap_eV": 0.37, "onset_of_direct_absorption_at_10_per_μm_eV": 5.34, "direct_absorption_at_589_nm_per_μm": 0, "efficiency_of_an_ideal_solar_cell_0.5_μm_thick_by_direct_absorption_percent": 0.0}, "structure": {"cell": {"a": 5.104, "b": 5.281, "c": 7.581, "alpha": 90.16, "beta": 89.24, "gamma": 89.84}, "sites": [["Mg", "1a", 0, 0, 0], ["Mg", "1a", 0.005, 0.4451, 0.7536], ["Mg", "1a", 0.4949, 0.3875, 0.5045], ["Mg", "1a", 0.5153, 0.9441, 0.2896], ["Mg", "1a", 0.5297, 0.4927, 0.0312], ["I", "1a", 0.0169, 0.4519, 0.2823], ["I", "1a", 0.5034, 0.9299, 0.7758], ["O", "1a", 0.1409, 0.3731, 0.05], ["O", "1a", 0.1956, 0.1076, 0.7527], ["O", "1a", 0.2003, 0.1747, 0.3637], ["O", "1a", 0.3244, 0.6282, 0.3279], ["O", "1a", 0.36, 0.6147, 0.7105], ["O", "1a", 0.38, 0.8621, 0.0124], ["O", "1a", 0.6119, 0.0166, 0.552], ["O", "1a", 0.6913, 0.215, 0.8646], ["O", "1a", 0.7124, 0.2656, 0.223], ["O", "1a", 0.7978, 0.7399, 0.8462], ["O", "1a", 0.8435, 0.7387, 0.1942], ["O", "1a", 0.8698, 0.5048, 0.5053]], "relaxed_in": "r²SCAN", "starting_structure": "a guess, made by putting other elements into another crystal's structure, and relaxing or resizing it with learned potentials"}, "ground_state": {"method": "r²SCAN", "program": "dft", "energy_above_hull_meV_per_atom": 0, "magnetic_order": "none"}, "notes_on_the_results": {"notes": ["Every transition is moved up by 1.17 eV, which makes the least direct gap 4.50 eV, as in HSE06. That is also its band gap, to within 0.02 eV.", "The transition across r²SCAN's least direct gap, at Γ, is weak: its Kane energy 2|p|²/m is 0.16 eV, as a mean over polarisations. The first transition at that point whose mean Kane energy is 1 eV or more lies 0.50 eV higher.", "Direct absorption that is under 1 per μm, but can still matter in a thick piece, begins at the least direct gap of 4.50 eV.", "Some polarisation reaches 1 per μm at 4.66 eV, and at 4.98 eV all of them do, a spread of 0.32 eV. The first polarisation lies at 27° from c and the last at 34° from b, 85° apart.", "Up to 11 eV, the mean ε₂, smoothed by 0.1 eV, has a peak of 1.9 at 6.0 eV.", "The onsets share the error of HSE06's gap. In our tests on crystals other than halides to which it gave 4 to 6 eV, HSE06 missed 14 measured band gaps by 0.4 eV on average, nearly always too narrow, and 28 edges of absorption by as much, either way."]}, "run_times": {"this_property": ["HSE06 single point with band energies (19 atoms, 24 k-points, bands at 5 k-points): 44 s on 16 vCPUs (Intel Xeon).", "r²SCAN single point with independent-particle optics (19 atoms, 90 k-points, 45-point k-mesh for the optics, 127 bands, k·p interpolation between the k-points): 45 s on 16 vCPUs (Intel Xeon).", "r²SCAN single point with independent-particle optics (19 atoms, 90 k-points, 1 k-point for the optics, 28 empty bands): 33 s on 16 vCPUs (Intel Xeon).", "Together these used 33 vCPU-minutes."]}}